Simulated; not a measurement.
{"formula": "Zr2FePdBi2", "space_group": "I-42d", "property": "surface energy and band edges", "of": {"face": "(1 0 1)", "terminations": ["half a plane of Pd, with ZrBi at 0.71 Å beneath it as cut", "half a plane of Pd, with ZrBi at 0.78 Å beneath it as cut"]}, "method": {"name": "r²SCAN on a slab, with HSE06 for the band edges that are marked so", "program": "dft", "known_error": "We haven't tested such a face's values against measurement."}, "notes": ["The slab has no spin, so any moment that Fe would take up at the face is left out.", "The surface stress is rough: in our test on one face of a metal, it went from 0.8 to 1.9 N/m with the mesh and the thickness.", "The cut leaves half of one plane on each side, and a face that ends in a whole plane can have very different values.", "The slab's two sides differ, so its energy and stress are their means, and any pair of numbers is in the order of the terminations.", "The slab is bare and stoichiometric. A learned potential (PET-OMat) chose its cut and starting positions, from which r²SCAN relaxed it, with its middle held. A reconstruction may have been missed.", "The remaining notes are on the crystal's structure and ground state.", "r²SCAN puts the magnetic metals Cr, Fe and Co too low in energy beside many of their compounds, so one that has been made can seem unstable, most of all where that element is among its competing phases."], "caution": "Some of these results are doubtful; see the notes after them.", "values": {"mean_surface_energy_J_per_m2": 1.43, "ionisation_energy_eV": null, "electron_affinity_eV": null, "mean_tensile_surface_stress_averaged_over_directions_N_per_m": 1.0, "outer_atoms_move_out_from_slab_middle_A": [{"Pd": -0.2}, {"Pd": -0.15}]}, "structure": {"cell": {"a": 6.357, "c": 12.594}, "sites": [["Zr", "8d", 0.2371, 0.25, 0.125], ["Fe", "4a", 0, 0, 0], ["Pd", "4b", 0, 0, 0.5], ["Bi", "8d", 0.7626, 0.25, 0.125]], "relaxed_in": "r²SCAN", "starting_structure": "a calculated one from the Open Quantum Materials Database", "slab": {"atoms": 72, "thickness_A": 17.0, "surface_cell": {"a": 7.74, "b": 11.86, "gamma": 102.2}}}, "ground_state": {"method": "r²SCAN", "program": "dft", "energy_above_hull_meV_per_atom": 54, "magnetic_order": "none"}, "notes_on_the_results": {"notes": ["Once relaxed, the slab seems to have an electric field inside, which tilts its levels from one face to the other. So its levels are unreliable, and aren't given as values.", "The slab has next to no gap, because its faces have states of their own or charge passes between them. Moments or a larger reconstruction could open a gap and lower the energy.", "The cut breaks 13.4 Zr–Bi (3.15 to 3.34 Å), 6.7 Pd–Bi (2.79 Å), 6.7 Zr–Pd (2.79 Å), 2.2 Fe–Bi (2.70 Å) and 2.2 Zr–Fe (2.70 Å) bonds per nm², for the two new faces together.", "The values leave out spin–orbit coupling, which takes the crystal's gap from 0.78 to 0.76 eV, and can move both band edges.", "Another cut of this face gives 1.43 J/m², as the mean of its two sides.", "Another cut of this face gives 1.45 J/m².", "The remaining notes are on the crystal's structure and ground state.", "Spin–orbit coupling narrows the gap in r²SCAN little, if at all. In our tests on such compounds of Pb, Bi or Po, that gap was typically 20 to 30% narrower than HSE06's, which may itself be too wide."]}, "run_times": {"this_property": ["The learned potential PET-OMat, first guess at the structure, which DFT may not use (12 atoms): 7 s on 4 vCPUs (AMD EPYC).", "The learned potential PET-OMat, screening and relaxations of candidate slabs, 4 runs (at most 128 atoms): from 31 s (1 face) to 4.0 min (12 faces) on 16 vCPUs (AMD EPYC), summing to 6.7 min.", "r²SCAN relaxation in a fixed cell, 16 runs (cell with vacuum): from 25 s (24 atoms, 16 k-points, 6 steps) to 8.0 min (72 atoms, 20 k-points, 5 steps) on 16 vCPUs, summing to 35 min.", "r²SCAN single point, 28 runs: from 24 s (24 atoms, 12 k-points, cell with vacuum) to 9.8 min (72 atoms, 35 k-points, cell with vacuum) on 16 vCPUs, summing to 68 min.", "r²SCAN single point, 6 runs: from 48 s (12 atoms, 128 k-points) to 2.0 min (24 atoms, 16 k-points, cell with vacuum) on 4 vCPUs (Intel Xeon), summing to 8.9 min.", "r²SCAN single point with band energies, 3 runs (cell with vacuum): from 3.1 min (72 atoms, 10 k-points, bands at 14 k-points) to 8.1 min (72 atoms, 35 k-points, bands at 17 k-points) on 16 vCPUs (Intel Xeon), summing to 16 min.", "r²SCAN single point with band energies (12 atoms, 75 k-points, bands at 1 k-point): 28 s on 4 vCPUs (Intel Xeon).", "HSE06 single point with band energies (12 atoms, 75 k-points, bands at 3 k-points): 66 s on 16 vCPUs (Intel Xeon).", "HSE06 single point, 6 runs (cell with vacuum): from 3.9 min (24 atoms, 16 k-points) to 9.5 min (48 atoms, 6 k-points) on 16 vCPUs (Intel Xeon), summing to 40 min.", "Together these used 45 vCPU-hours.", "These runs were for 6 cuts of its faces together."]}}